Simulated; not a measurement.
{"formula": "MnSb", "space_group": "Pmma", "property": "magnetic ground state among collinear orders", "method": {"name": "r²SCAN", "program": "dft", "known_error": "On metals of V to Ni other than oxides and halides in our tests, it told rightly whether a magnet has a net moment or is an antiferromagnet in 82 of 96, made strong magnets' net moments 14% too large on average, and gave moments to 13 of 22 that have no magnetic order. Its competing phases and elements may have used any of our builds. Put on one zero, their energies agreed within 0.13 meV per atom in nine of ten, but about one magnetic run in fifty ended in another state."}, "notes": ["The moments are spins alone, and a site's is that within a sphere whose radius is about 0.4 of its atom's shortest bond.", "A label such as Mn1 counts that element's sites, in the structure's order.", "The values with spin–orbit coupling rest on a further run, with no atom moved and the spins started along c. All the others leave it out.", "Plain r²SCAN's moments in the antiferromagnetic metals that we tested were about right where the measured ones are large, but 1 to 2 μB too high where those are about 2 μB or less. Plain r²SCAN also gives moments, small or large, to many metals that have no magnetic order.", "r²SCAN's large moments on Mn made several metals' volumes over 5% too large in our tests."], "caution": "Some of these results are doubtful; see the notes after them.", "values": {"magnetic_order": "antiferromagnetic", "kind_of_order_is_decided_in_this_method": true, "net_moment_μB_per_formula_unit": 0.0, "site_moments_μB": {"Mn1": [3.93, -3.93], "Mn2": [3.63, -3.63], "Sb1": [0.07, -0.07], "Sb2": [0.04, -0.04]}, "with_spin_orbit": {"sizes_of_spin_moments_μB": {"Mn": {"from": 3.63, "to": 3.93}}}, "without_it_on_the_same_k_points": {"sizes_of_spin_moments_μB": {"Mn": {"from": 3.63, "to": 3.93}}}, "list_of_orders": [{"order": "the ground state's order (spins opposed in none of the Mn1–Mn1 pairs at 2.76 Å, all of the Mn1–Mn2 pairs at 2.94 Å, none of the Mn2–Mn2 pairs at 4.03 Å and all at 5.41 Å)", "energy_meV_per_magnetic_atom": -97}, {"order": "spins opposed in none of the Mn1–Mn1 pairs at 2.76 Å, all of the Mn1–Mn2 pairs at 2.94 Å, none of the Mn2–Mn2 pairs at 4.03 Å and none at 5.41 Å", "energy_meV_per_magnetic_atom": -89}, {"order": "spins opposed in none of the Mn1–Mn1 pairs at 2.76 Å, half of the Mn1–Mn2 pairs at 2.94 Å, all of the Mn2–Mn2 pairs at 4.03 Å and all at 5.41 Å", "energy_meV_per_magnetic_atom": -38}, {"order": "spins opposed in all of the Mn1–Mn1 pairs at 2.76 Å, half of the Mn1–Mn2 pairs at 2.94 Å, none of the Mn2–Mn2 pairs at 4.03 Å and none at 5.41 Å", "energy_meV_per_magnetic_atom": -10.5}, {"order": "parallel spins", "energy_meV_per_magnetic_atom": 0}]}, "measured": ["Measured on MnSb (P63/mmc): saturation moment per atom 1.75 μB.", "Measured on MnSb (phase not stated): saturation moment per atom 1.75 μB (0 K, absolute saturation)."], "structure": {"cell": {"a": 5.456, "b": 4.284, "c": 7.549}, "sites": [["Mn", "2a", 0, 0, 0], ["Mn", "2f", 0.25, 0.5, 0.1919], ["Sb", "2e", 0.25, 0, 0.4037], ["Sb", "2f", 0.25, 0.5, 0.8219]], "relaxed_in": "r²SCAN", "starting_structure": "a calculated one from the Open Quantum Materials Database"}, "ground_state": {"method": "r²SCAN", "program": "dft", "energy_above_hull_meV_per_atom": 137}, "notes_on_the_results": {"notes": ["By their coarse meshes of k-points, the list's energies can be several meV off.", "The crystal lies 137 meV per atom above another structure of this formula, in space group P6_3/mmc.", "Spins are parallel out to 2.73 Å, and opposed in all of the Mn1–Mn2 pairs at 2.92 Å and in none of the Mn2–Mn2 pairs at 3.98 Å. The spins form alternating (001) layers, 1.4 to 4.7 Å apart.", "This is the lowest state found from 17 collinear starts. The list's distances and energies, per Mn, are from rougher runs with fewer k-points, on the structure relaxed from parallel spins. With the two compared states relaxed and with the full k-points, this state lies 109 meV per Mn below parallel spins. The list leaves out further states, from −16.1 up."]}}